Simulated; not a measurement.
{"material": "amorphous SiO₂/largely crystalline HfO₂ with an oxide layer of Ge", "family": "dipole layers between amorphous silica and largely crystalline hafnia", "design": {"dopant": "Ge", "codopant": null, "share": 50}, "added_cations_1e14_per_cm2": {"Ge": 7.26}, "method": "Learned potentials made this structure. NEP89 quenched the two films, and PET-MAD relaxed them, and then, with every mass set to 25 u, melted the middle of the stack at 5000 K, held it at 3200 K for 4.5 ps, cooled it to 1400 K in 9 ps and then to 100 K, and relaxed it. r²SCAN at 500 eV (PAW, Γ point, dipole correction) then relaxed it for up to 12 steps, towards 0.12 eV/Å. Atoms tagged 0 stayed where the potentials put them, and those tagged 2 moved as one body. The undoped stacks' and crystalline oxides' values were calculated beforehand in the DFT code, with the same PAW files. A threshold shift is the vacuum step of a blank, which is the same stack with a layer of HfO₂, less this stack's.", "check_against_measurements": "This method missed its check: for six elements, differences between mean shifts were 0.32 V off, where 0.25 was allowed and predicting no change gives 0.44. That supports a large change's direction, and not its size. The other quantities are unchecked. No measured shift was compared for Ge.", "limits": "There is no silicon channel, gate metal or fixed charge, and the layer was put at the interface by hand. The potentials have no explicit long-range electrostatics. PET-MAD's energies favour large dipoles more than r²SCAN's do, so it probably exaggerates differences between layers. The slab's free faces can set its gap. The melt's height is fixed by an assumed volume for each oxide, which the added thickness mostly repeats.", "note": "This is one small glass. Its step scatters from glass to glass by 0.6 to 1.2 V, depending on the layer, so only the mean of many is a prediction. A state's shares are as the DFT code divides it among the atoms, and another division would give other shares.", "zero_of_the_shifts": "The blank only adds HfO₂ to HfO₂, which should shift nothing, yet its vacuum step lies 0.26 ± 0.05 V from that of the stack with no layer, for an unknown cause. So the zero of these shifts is unsure by about that much, and those from the blank were mostly more negative than the measured ones.", "threshold_shift_of_all_cells_V": {"mean": 0.011, "standard_error": 0.078, "cells": 122, "mean_from_the_stack_with_no_layer": 0.277}, "r2SCAN": {"vacuum_step_hafnia_less_silica_eV": -1.953, "slab_gap_eV": 4.138, "highest_filled_state_shares": {"Si": 0.01, "O": 0.95, "Hf": 0.02, "Ge": 0.01}, "lowest_empty_state_shares": {"Si": 0.01, "O": 0.59, "Hf": 0.21, "Ge": 0.2}, "threshold_shift_V": 0.56, "largest_force_left_eV_per_angstrom": 0.063, "dopants": {"Ge": {"effective_coordination_number": 3.98, "oxygen_bond_angstrom": 1.751, "share_of_its_oxygens_on_Si": 0.27, "share_of_its_oxygens_on_Hf": 0.5}}, "Si_O_Si_bridges": 44, "oxygens_on_one_Si": 8, "O_O_bonds": 0}, "structure_from_the_learned_potentials": {"cell_angstrom": [10.5, 10.5, 29.0], "elements": "Si O O O O O O O O O Si Si O Si O O O O O Si O O Si Si Si O O Si O O O O O Si Si Si Si O O O Si O Si O O Si O Si O O O O O O O Si Si O O Si O Si Si O O Si O O O O O Si Hf Hf O Hf Hf O O O Hf O Hf O O O O O O O O O O O Hf Hf O O O O O O O O O O O Hf O O O Hf O Hf Hf O Hf O O Hf O Hf Hf O O Hf O O Hf O O Hf Hf O Hf O O O Hf O Hf O O Hf O O Ge Ge O O O O Ge O O Ge O O Ge O O O O Ge Ge O O Ge", "tags": "010010000000111110100001100110100011110101010110101010110010011000011110111212122212222222211122112221121221121212111212122211122111212111121221111111111111111111111111", "positions_angstrom": [[1.001, 0.464, 6.151], [0.651, 9.008, 9.693], [0.733, 9.462, 5.525], [10.414, 1.648, 5.81], [1.611, 9.999, 11.861], [9.079, 9.995, 8.489], [3.467, 5.588, 7.364], [7.79, 6.24, 5.163], [2.524, 7.428, 5.538], [0.857, 7.606, 7.476], [3.625, 1.691, 6.615], [9.263, 5.832, 5.746], [8.11, 2.85, 12.543], [4.518, 8.159, 10.511], [5.797, 3.167, 11.717], [9.405, 5.734, 11.986], [8.158, 8.042, 12.619], [1.061, 4.887, 7.713], [9.473, 10.194, 12.008], [0.24, 6.236, 8.106], [2.949, 3.075, 7.102], [9.174, 3.035, 7.843], [0.988, 7.881, 5.874], [8.237, 6.455, 12.835], [2.853, 4.456, 11.134], [4.939, 6.402, 5.215], [7.831, 2.153, 5.785], [0.33, 0.53, 11.736], [0.086, 6.256, 9.691], [4.55, 7.909, 7.295], [4.663, 1.718, 10.021], [6.599, 3.22, 7.843], [0.977, 0.293, 7.757], [2.572, 4.368, 7.976], [7.34, 3.227, 11.168], [0.074, 10.354, 9.012], [0.29, 6.08, 11.286], [7.586, 9.113, 10.359], [10.41, 6.859, 5.154], [7.232, 3.777, 15.193], [3.802, 6.824, 6.33], [7.788, 2.17, 9.991], [9.294, 2.764, 6.219], [7.703, 4.476, 10.048], [5.089, 1.95, 5.947], [8.066, 9.436, 11.868], [2.915, 7.942, 10.47], [7.906, 3.385, 8.82], [2.874, 4.227, 9.533], [3.947, 0.714, 7.848], [4.405, 0.917, 12.566], [9.305, 6.053, 7.37], [0.207, 1.004, 10.171], [6.349, 5.993, 7.325], [1.381, 4.928, 11.586], [4.516, 2.177, 11.547], [7.565, 9.588, 8.819], [6.233, 4.165, 5.388], [0.799, 7.502, 11.864], [6.339, 5.727, 5.719], [6.504, 0.295, 8.593], [4.96, 0.461, 9.074], [1.546, 8.63, 10.983], [2.498, 0.951, 5.703], [7.126, 8.416, 7.8], [6.422, 2.822, 6.256], [9.533, 4.225, 5.494], [0.616, 5.225, 16.231], [5.44, 7.194, 9.574], [3.176, 3.027, 11.808], [4.674, 9.669, 9.99], [5.906, 7.376, 8.03], [1.825, 3.166, 19.68], [5.374, 3.336, 19.653], [1.633, 9.902, 18.211], [8.831, 7.086, 23.418], [0.162, 5.741, 18.292], [1.828, 8.34, 21.833], [1.313, 2.525, 15.404], [1.831, 0.366, 22.028], [3.58, 9.753, 22.317], [5.33, 8.341, 21.835], [9.021, 5.004, 15.75], [0.083, 5.936, 23.841], [3.58, 3.13, 23.788], [8.83, 5.614, 22.032], [0.08, 8.376, 23.79], [5.329, 3.09, 21.832], [7.076, 3.128, 23.788], [7.08, 8.379, 23.793], [3.582, 0.69, 23.842], [6.948, 5.75, 16.682], [7.092, 8.454, 16.11], [7.076, 9.732, 20.21], [3.58, 4.501, 22.317], [0.08, 9.751, 22.32], [8.463, 6.283, 14.401], [5.018, 5.825, 14.234], [0.081, 3.128, 23.786], [7.079, 0.689, 23.846], [1.831, 3.091, 21.832], [5.651, 10.499, 17.365], [9.216, 4.321, 17.923], [3.581, 5.939, 23.844], [3.554, 9.402, 20.125], [8.829, 8.341, 21.835], [5.332, 0.365, 22.028], [8.718, 8.402, 19.758], [3.648, 4.136, 20.195], [5.329, 5.615, 22.029], [9.348, 6.798, 17.003], [7.08, 9.751, 22.322], [2.791, 2.417, 17.914], [1.832, 7.086, 23.415], [4.422, 1.769, 17.004], [0.313, 1.915, 19.39], [5.32, 9.983, 19.373], [8.829, 0.364, 22.033], [10.487, 9.729, 20.174], [5.331, 1.836, 23.415], [7.166, 4.031, 20.135], [8.83, 1.837, 23.417], [5.33, 7.086, 23.418], [7.079, 5.94, 23.842], [8.939, 9.306, 18.059], [10.075, 0.377, 18.158], [6.214, 1.443, 14.647], [0.081, 0.689, 23.842], [1.831, 1.838, 23.415], [1.782, 4.566, 18.304], [0.128, 4.395, 20.154], [1.631, 8.568, 19.704], [7.079, 4.502, 22.317], [5.499, 3.492, 17.67], [0.081, 4.502, 22.316], [4.923, 1.409, 19.303], [3.323, 0.346, 16.098], [4.528, 8.174, 17.316], [8.965, 3.135, 19.52], [1.833, 5.616, 22.025], [2.199, 3.939, 16.416], [3.576, 8.38, 23.787], [8.829, 3.09, 21.833], [5.469, 4.72, 15.814], [9.77, 3.881, 14.315], [6.97, 10.411, 12.536], [7.67, 2.4, 14.195], [10.493, 2.304, 14.32], [8.478, 1.578, 18.472], [2.148, 8.326, 15.815], [9.002, 1.419, 14.757], [0.299, 0.198, 16.247], [7.667, 7.248, 17.229], [5.034, 7.914, 12.045], [4.005, 5.497, 11.56], [5.222, 6.228, 12.57], [0.554, 1.73, 12.772], [10.417, 7.218, 19.675], [5.523, 9.161, 16.206], [5.045, 9.377, 14.552], [6.875, 5.754, 12.264], [2.052, 7.134, 18.322], [3.559, 5.658, 16.444], [5.616, 0.192, 13.556], [3.046, 7.262, 16.881], [7.266, 7.316, 18.926], [4.038, 3.218, 15.615], [1.863, 9.984, 16.423]]}, "structure_after_r2SCAN": {"cell_angstrom": [10.5, 10.5, 29.0], "elements": "Si O O O O O O O O O Si Si O Si O O O O O Si O O Si Si Si O O Si O O O O O Si Si Si Si O O O Si O Si O O Si O Si O O O O O O O Si Si O O Si O Si Si O O Si O O O O O Si Hf Hf O Hf Hf O O O Hf O Hf O O O O O O O O O O O Hf Hf O O O O O O O O O O O Hf O O O Hf O Hf Hf O Hf O O Hf O Hf Hf O O Hf O O Hf O O Hf Hf O Hf O O O Hf O Hf O O Hf O O Ge Ge O O O O Ge O O Ge O O Ge O O O O Ge Ge O O Ge", "tags": "010010000000111110100001100110100011110101010110101010110010011000011110111212122212222222211122112221121221121212111212122211122111212111121221111111111111111111111111", "positions_angstrom": [[1.001, 0.464, 6.151], [0.669, 9.034, 9.693], [0.733, 9.462, 5.525], [10.414, 1.648, 5.81], [1.668, 10.057, 11.828], [9.079, 9.995, 8.489], [3.467, 5.588, 7.364], [7.79, 6.24, 5.163], [2.524, 7.428, 5.538], [0.857, 7.606, 7.476], [3.625, 1.691, 6.615], [9.263, 5.832, 5.746], [8.184, 3.016, 12.554], [4.534, 8.199, 10.508], [5.85, 3.221, 11.718], [9.461, 5.784, 12.006], [8.185, 8.106, 12.627], [1.061, 4.887, 7.713], [9.538, 10.223, 12.02], [0.24, 6.236, 8.106], [2.949, 3.075, 7.102], [9.174, 3.035, 7.843], [0.988, 7.881, 5.874], [8.295, 6.522, 12.836], [2.908, 4.508, 11.129], [4.939, 6.402, 5.215], [7.831, 2.153, 5.785], [0.378, 0.58, 11.729], [0.107, 6.277, 9.695], [4.55, 7.909, 7.295], [4.695, 1.751, 10.026], [6.599, 3.22, 7.843], [0.977, 0.293, 7.757], [2.572, 4.368, 7.976], [7.388, 3.296, 11.17], [0.071, 10.37, 9.013], [0.338, 6.129, 11.288], [7.61, 9.145, 10.369], [10.41, 6.859, 5.154], [7.393, 3.927, 15.268], [3.802, 6.824, 6.33], [7.798, 2.196, 10.015], [9.294, 2.764, 6.219], [7.735, 4.51, 10.02], [5.089, 1.95, 5.947], [8.116, 9.496, 11.864], [2.936, 7.958, 10.474], [7.906, 3.385, 8.82], [2.909, 4.264, 9.533], [3.947, 0.714, 7.848], [4.487, 1.013, 12.609], [9.305, 6.053, 7.37], [0.217, 1.033, 10.16], [6.349, 5.993, 7.325], [1.448, 4.997, 11.597], [4.569, 2.236, 11.545], [7.565, 9.588, 8.819], [6.233, 4.165, 5.388], [0.828, 7.556, 11.868], [6.339, 5.727, 5.719], [6.504, 0.295, 8.593], [4.966, 0.489, 9.076], [1.576, 8.674, 10.976], [2.498, 0.951, 5.703], [7.126, 8.416, 7.8], [6.422, 2.822, 6.256], [9.533, 4.225, 5.494], [0.796, 5.43, 16.214], [5.451, 7.22, 9.58], [3.221, 3.076, 11.803], [4.669, 9.708, 9.999], [5.906, 7.376, 8.03], [2.094, 3.463, 19.675], [5.639, 3.649, 19.664], [1.89, 10.144, 18.211], [9.112, 7.39, 23.435], [0.391, 6.013, 18.277], [2.108, 8.645, 21.85], [1.547, 2.749, 15.305], [2.112, 0.67, 22.045], [3.861, 10.057, 22.334], [5.611, 8.645, 21.852], [9.209, 5.18, 15.775], [0.364, 6.241, 23.858], [3.861, 3.434, 23.805], [9.111, 5.918, 22.049], [0.361, 8.68, 23.807], [5.609, 3.394, 21.849], [7.357, 3.433, 23.804], [7.36, 8.683, 23.81], [3.862, 0.994, 23.859], [7.118, 5.996, 16.722], [7.345, 8.732, 16.148], [7.376, 10.036, 20.242], [3.861, 4.806, 22.334], [0.361, 10.055, 22.337], [8.547, 6.378, 14.405], [5.152, 5.993, 14.232], [0.362, 3.432, 23.803], [7.36, 0.993, 23.863], [2.112, 3.395, 21.849], [5.858, 10.709, 17.43], [9.441, 4.577, 17.953], [3.862, 6.243, 23.861], [3.815, 9.721, 20.146], [9.11, 8.645, 21.852], [5.613, 0.669, 22.045], [8.983, 8.685, 19.761], [3.904, 4.434, 20.205], [5.61, 5.92, 22.046], [9.549, 7.022, 16.997], [7.361, 10.056, 22.339], [3.014, 2.652, 17.921], [2.113, 7.39, 23.432], [4.662, 2.018, 17.034], [0.58, 2.201, 19.44], [5.602, 10.292, 19.449], [9.11, 0.669, 22.05], [10.768, 10.016, 20.19], [5.612, 2.141, 23.432], [7.436, 4.32, 20.16], [9.111, 2.141, 23.434], [5.61, 7.391, 23.435], [7.359, 6.244, 23.859], [9.225, 9.592, 18.077], [10.34, 0.667, 18.197], [6.369, 1.606, 14.65], [0.362, 0.993, 23.859], [2.112, 2.142, 23.432], [1.988, 4.806, 18.26], [0.399, 4.698, 20.17], [1.902, 8.838, 19.709], [7.36, 4.806, 22.334], [5.688, 3.782, 17.691], [0.362, 4.806, 22.333], [5.224, 1.716, 19.34], [3.575, 0.587, 16.127], [4.768, 8.342, 17.29], [9.239, 3.413, 19.562], [2.114, 5.92, 22.042], [2.398, 4.151, 16.375], [3.857, 8.684, 23.804], [9.11, 3.395, 21.85], [5.664, 4.951, 15.828], [9.889, 3.974, 14.375], [7.05, 10.518, 12.508], [7.832, 2.575, 14.225], [10.658, 2.407, 14.33], [8.741, 1.854, 18.524], [2.346, 8.578, 15.828], [9.145, 1.55, 14.768], [0.556, 0.512, 16.273], [7.876, 7.483, 17.233], [5.074, 7.979, 12.035], [4.074, 5.528, 11.578], [5.294, 6.306, 12.548], [0.618, 1.785, 12.763], [10.672, 7.505, 19.66], [5.75, 9.387, 16.243], [5.235, 9.538, 14.596], [6.942, 5.805, 12.26], [2.315, 7.382, 18.34], [3.721, 5.881, 16.416], [5.75, 0.353, 13.572], [3.262, 7.497, 16.865], [7.517, 7.619, 18.937], [4.26, 3.43, 15.633], [2.103, 10.242, 16.424]]}, "run_times": ["melt and quench of 2 cells with the learned potential PET-MAD, 64 runs (168 atoms): 2,081 to 5,471 s each on 4 vCPUs (AMD EPYC, Intel Xeon).", "r²SCAN relaxation, 127 runs (168 atoms): 105 to 749 s each on 16 vCPUs (AMD EPYC, Intel Xeon).", "HSE06 single point, 4 runs (168 atoms): 431 to 1,491 s each on 16 vCPUs (AMD EPYC, Intel Xeon)."]}